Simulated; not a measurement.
{"formula": "Fe2TiGe", "space_group": "Fm-3m", "property": "relaxed structure and formation energy", "method": {"name": "r²SCAN", "program": "dft", "known_error": "On alloys and other crystals with few anions or none in our tests, it missed measured formation enthalpies by 0.05 eV per atom and volumes by 1.5% on average. Its competing phases and elements may have used any of our builds. Put on one zero, their energies agreed within 0.13 meV per atom in nine of ten, but about one magnetic run in fifty ended in another state."}, "notes": ["A learned potential took the relaxation's first steps, and DFT finished it. No distortion of lower symmetry was looked for, except any that an order of spins or orbitals brings, so the crystal may be unstable against one.", "The hull is built from a list of measured and predicted phases of these elements, in the same method. Most of those were relaxed by a learned potential and then loosely by DFT, which in a few left the potential's cell as it was.", "In our tests the cohesive energies of 22 transition metals missed by 0.4 eV per atom on average, and a compound carries its elements' errors in proportion.", "Our list of phases has no other structure of this formula, so none was compared.", "The relaxed crystal is itself among the listed phases, one from the Materials Project.", "r²SCAN puts the magnetic metals Cr, Fe and Co too low in energy beside many of their compounds, so one that has been made can seem unstable, most of all where that element is among its competing phases. In our tests, the formation energies of CoSb, Co₂P, Zr₂Co, HfCo₂, FeGe, FeSi and Cr₃Si lay about 0.1 to 0.2 eV per atom above measured ones, but those of Pt's alloys with Cr or Fe (CrPt₃, FePt, FePt₃ and Fe₃Pt) lay about as far below.", "In an intermetallic compound, boride, carbide or silicide of a transition metal, the gap in r²SCAN can be too wide as well as too narrow."], "caution": "Some of these results are doubtful; see the notes after them.", "structure": {"cell": {"a": 5.735}, "sites": [["Fe", "8c", 0.25, 0.25, 0.25], ["Ti", "4a", 0, 0, 0], ["Ge", "4b", 0.5, 0.5, 0.5]], "relaxed_in": "r²SCAN", "before_relaxation": {"source": "a calculated one from the Open Quantum Materials Database", "space_group": "Fm-3m", "cell": {"a": 5.777}, "sites": [["Fe", "8c", 0.25, 0.25, 0.25], ["Ti", "4a", 0, 0, 0], ["Ge", "4b", 0.5, 0.5, 0.5]]}}, "values": {"formation_energy_eV_per_atom": -0.289, "energy_above_hull_meV_per_atom": 95, "cohesive_energy_eV_per_atom": 4.76, "band_gap_eV": 0.51, "gap_is_direct": false, "least_direct_gap_eV": 0.56, "density_g_per_cm3": 8.18, "volume_Å3_per_atom": 11.79, "magnetic_order": "none", "dimensions_of_bonding": 3, "is_polar": false, "nearest_neighbours_Å": {"Fe–Ge": 2.48, "Fe–Ti": 2.48}, "neighbours": {"Fe": "4 Ge at 2.48 Å, 4 Ti at 2.48 Å and 6 Fe at 2.87 Å", "Ti": "8 Fe at 2.48 Å and 6 Ge at 2.87 Å", "Ge": "8 Fe at 2.48 Å and 6 Ti at 2.87 Å"}, "lowest_mixture_of_other_formulas": [{"formula": "TiFeGe", "space_group": "Pnma", "share_of_atoms": 0.75, "formation_energy_eV_per_atom": -0.513, "structure_is_from": "our own calculations"}, {"formula": "Fe", "share_of_atoms": 0.25}], "energy_above_that_mixture_meV_per_atom": 95}, "notes_on_the_results": {"notes": ["With a gap as narrow as this crystal's, r²SCAN can put the wrong valley lowest, as it does in Ge.", "The formation energy is relative to ferromagnetic bcc Fe, ω-Ti (lower in r²SCAN than its usual form) and diamond Ge.", "No moments survive from a start with parallel spins.", "The band gap is indirect, from Γ to X. The least direct gap lies at Γ."]}, "run_times": {"relaxation_and_ground_state": ["The learned potential PET-OMat, first guess at the structure, which DFT may not use (4 atoms): 7 s on 4 vCPUs (Intel Xeon).", "r²SCAN single point, 3 runs (4 atoms): from 5 s (6×6×6 k-mesh, spin-polarised) to 5 s (9×9×9 k-mesh) on 4 vCPUs (AMD EPYC), summing to 15 s.", "r²SCAN relaxation (4 atoms, 7×7×7 k-mesh, 6 steps): 7 s on 4 vCPUs (AMD EPYC).", "r²SCAN single point with band energies, 2 runs (4 atoms, 8×8×8 k-mesh): 3 s (bands at 11 k-points) and 6 s (bands at 97 k-points) on 4 vCPUs (AMD EPYC).", "Together these used 2.5 vCPU-minutes."]}}